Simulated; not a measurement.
{"material": "amorphous Al₅₆Hf₄₄ oxynitride with 5% N", "family": "amorphous high-κ oxides", "design": {"base": "Al", "second": "Hf", "second_percent": 44, "third": null, "third_percent": 0, "fourth": null, "fourth_percent": 0, "nitrogen": 5}, "nominal_atomic_percent": {"Al": 20.91, "Hf": 16.43, "N": 3.13, "O": 59.53}, "method": "One cell of this glass, which learned potentials quenched from the melt and DFT then relaxed. One cell's values scatter about the glass's. Springs kept the hot anions from pairing. So fast a quench leaves more disorder than a real glass has, and the composition may really crystallise or unmix. VASP then calculated the cells in r²SCAN+rVV10 at one k-point, without spin. A cell counts as relaxed if no force is over 0.15 eV/Å. A learned potential proposes how the ions follow a strain or a field, and directions in which it slides are pinned. That can leave one cell's modulus a fifth too high. The moduli are Voigt's averages, an upper bound. Neighbours are counted within 1.32 times the cation's usual distance to its three nearest anions, and their means are over the cations. The mean bond length averages each kind of bond's median. The formation energy is from the elements' crystals and molecules, whose runs had their own cutoff and k-meshes, with no correction. The electrons' responses are plain r²SCAN's. The spectrum is of independent electrons on a finer mesh, with the empty bands raised by HSE06's shift. Tauc's line is fitted where α is 30,000 to 200,000 per cm, and no gap is given where it ends well below the cells' lowest transitions. The index is at 633 nm, from ε∞ in a finite field, with that spectrum's dispersion.", "check_against_measurements": {"summary": "Against measurements on dense films and bulk glasses of oxides and oxynitrides, this method's mean error, and its root-mean-square error in a change, were: density 1% low and 5% (45 cases); Young's modulus 18% low and 21% (29 cases); index 1% high and 3% (34 cases); dielectric constant κ 3% low and 37% (76 cases); Tauc gap 13% low and 23% (31 cases, and 1 with no value). Over amorphous materials of all sorts, they were 1% high and 2% for 50 bond lengths, and 1% high and 13% for 53 coordination numbers. No formation energy or thermal conductivity was compared.", "properties": {"density": {"bar": "met", "least_change_taken_as_resolved": "12%"}, "Young's modulus": {"bar": "missed, with an error in a change of 21% (23% among films), against a bar of 11% and 64% for predicting no change", "least_change_taken_as_resolved": "26%"}, "refractive index": {"bar": "missed, with an error in a change of 4.1% among films, against a bar of 3.5% and 19% for predicting no change", "least_change_taken_as_resolved": "7%"}, "dielectric constant κ": {"bar": "missed, with an error in a change of 37% (45% among films), against a bar of 15% and 90% for predicting no change", "least_change_taken_as_resolved": "57%"}, "Tauc gap": {"bar": "missed, with an error in a change of 23%, against a bar of 9% and 39% for predicting no change", "least_change_taken_as_resolved": "26%"}, "mean bond length": {"bar": "missed, with an error in a change of 2.7% among films, against a bar of 2% and 22% for predicting no change", "least_change_taken_as_resolved": "4%"}, "mean coordination number": {"bar": "missed, with an error in a change of 13% (15% among films), against a bar of 10% and 69% for predicting no change", "least_change_taken_as_resolved": "17%"}}}, "atoms_in_the_cell": {"Al": 21, "Hf": 17, "N": 3, "O": 61}, "density_g_per_cm3": 6.512, "youngs_modulus_gpa": 157.463, "mean_coordination": 5.263, "mean_bond_length_angstrom": 1.964, "formation_energy_ev_per_atom": -3.352, "static_dielectric_constant": 12.92, "refractive_index": 1.921, "tauc_gap_ev": 4.593, "bulk_modulus_gpa": 124.503, "shear_modulus_gpa": 61.069, "electronic_dielectric_constant": 3.596, "hse06_gap_between_levels_at_gamma_ev": 4.719, "failures": [], "structure_from_the_learned_potential": {"cubic_cell_side_angstrom": 10.586, "positions_angstrom": {"Al": [[2.203, 10.28, 8.41], [7.949, 0.176, 5.457], [2.061, 6.046, 1.86], [5.586, 4.85, 3.17], [10.285, 4.1, 10.282], [0.615, 1.71, 3.457], [4.038, 4.383, 10.107], [5.491, 6.677, 5.45], [9.792, 8.008, 4.206], [4.926, 9.828, 5.672], [5.002, 7.343, 1.93], [9.696, 5.752, 2.084], [2.477, 0.567, 1.174], [8.062, 7.99, 7.021], [2.119, 2.29, 8.952], [5.046, 1.148, 8.013], [1.837, 3.478, 1.241], [8.664, 6.512, 9.61], [2.726, 4.187, 4.355], [5.406, 10.179, 3.06], [5.907, 6.062, 8.168]], "Hf": [[7.863, 9.692, 1.508], [2.919, 7.865, 4.395], [7.589, 3.167, 8.544], [8.045, 2.821, 3.432], [2.594, 1.456, 5.915], [10.354, 3.063, 6.288], [0.247, 10.016, 5.949], [8.471, 5.471, 5.287], [2.972, 7.318, 9.728], [3.219, 5.107, 7.151], [5.51, 9.191, 9.281], [0.329, 8.722, 1.13], [5.551, 3.189, 5.549], [5.337, 1.885, 0.873], [0.289, 6.526, 7.655], [7.198, 4.673, 0.72], [9.048, 10.155, 8.912]], "N": [[6.858, 4.455, 4.48], [9.649, 7.187, 6.2], [5.251, 5.258, 6.65]], "O": [[5.412, 10.132, 7.413], [2.754, 5.854, 5.108], [0.336, 9.966, 8.108], [1.746, 9.737, 1.817], [5.841, 3.549, 10.077], [5.419, 0.763, 9.738], [4.407, 3.721, 3.85], [3.196, 7.301, 2.415], [9.492, 3.808, 4.613], [8.664, 4.024, 7.081], [8.545, 6.413, 0.742], [2.257, 4.536, 2.689], [3.142, 3.757, 8.694], [4.19, 0.52, 1.795], [7.32, 9.464, 10.168], [4.401, 8.029, 5.885], [8.107, 9.77, 7.072], [1.36, 2.918, 4.686], [2.747, 5.536, 0.303], [8.628, 3.521, 10.284], [3.315, 1.249, 7.976], [1.619, 1.892, 2.024], [6.739, 0.678, 2.118], [3.998, 9.568, 4.014], [5.596, 5.67, 1.503], [7.285, 5.458, 9.135], [2.093, 0.694, 9.994], [3.606, 3.034, 0.676], [6.136, 8.742, 2.184], [2.283, 10.063, 6.579], [4.702, 7.925, 0.17], [6.359, 3.245, 2.056], [8.485, 4.427, 2.211], [9.312, 8.704, 2.472], [9.037, 7.889, 8.651], [4.416, 5.856, 9.063], [3.426, 9.13, 8.965], [1.084, 3.1, 10.131], [8.44, 1.426, 8.699], [10.078, 5.509, 9.219], [0.843, 4.78, 6.904], [9.204, 6.412, 3.677], [6.42, 10.009, 4.675], [7.159, 7.055, 5.791], [7.197, 1.85, 5.029], [9.613, 10.066, 0.298], [1.151, 2.068, 7.41], [5.967, 2.536, 7.506], [1.099, 7.829, 10.096], [5.18, 6.561, 3.725], [9.531, 1.597, 3.005], [0.553, 6.905, 2.078], [3.373, 3.415, 6.021], [0.968, 8.37, 4.635], [0.256, 4.574, 1.278], [9.607, 1.148, 6.015], [1.266, 0.506, 4.577], [2.277, 6.84, 7.835], [6.413, 7.743, 8.164], [9.184, 9.573, 4.8], [4.527, 1.142, 5.549]]}}, "structure_relaxed_by_dft": {"cubic_cell_side_angstrom": 10.561, "positions_angstrom": {"Al": [[2.205, 10.249, 8.376], [7.937, 0.181, 5.446], [2.075, 6.032, 1.861], [5.564, 4.844, 3.155], [10.24, 4.063, 10.26], [0.594, 1.692, 3.448], [4.033, 4.374, 10.085], [5.482, 6.668, 5.432], [9.763, 7.975, 4.202], [4.917, 9.809, 5.655], [5.003, 7.346, 1.929], [9.674, 5.726, 2.085], [2.461, 0.561, 1.168], [8.049, 7.973, 7.01], [2.113, 2.278, 8.922], [5.033, 1.141, 7.996], [1.817, 3.466, 1.235], [8.633, 6.494, 9.592], [2.711, 4.176, 4.346], [5.402, 10.172, 3.052], [5.892, 6.054, 8.143]], "Hf": [[7.878, 9.714, 1.526], [2.918, 7.853, 4.383], [7.55, 3.167, 8.528], [8.012, 2.799, 3.416], [2.584, 1.453, 5.884], [10.326, 3.064, 6.278], [0.249, 9.984, 5.929], [8.45, 5.445, 5.286], [2.976, 7.306, 9.701], [3.195, 5.098, 7.136], [5.515, 9.18, 9.269], [0.328, 8.681, 1.116], [5.53, 3.191, 5.542], [5.317, 1.894, 0.877], [0.287, 6.557, 7.691], [7.18, 4.67, 0.726], [9.031, 10.139, 8.901]], "N": [[6.842, 4.452, 4.458], [9.628, 7.175, 6.202], [5.242, 5.239, 6.623]], "O": [[5.408, 10.108, 7.391], [2.748, 5.844, 5.092], [0.347, 9.917, 8.085], [1.761, 9.683, 1.797], [5.81, 3.542, 10.053], [5.416, 0.764, 9.716], [4.388, 3.717, 3.842], [3.196, 7.297, 2.397], [9.463, 3.776, 4.593], [8.63, 4.016, 7.061], [8.519, 6.391, 0.749], [2.248, 4.52, 2.681], [3.138, 3.742, 8.673], [4.171, 0.528, 1.792], [7.324, 9.464, 10.158], [4.396, 8.014, 5.875], [8.098, 9.754, 7.067], [1.347, 2.906, 4.67], [2.744, 5.523, 0.301], [8.583, 3.491, 10.276], [3.305, 1.24, 7.94], [1.596, 1.879, 2.017], [6.722, 0.718, 2.121], [3.998, 9.548, 3.996], [5.57, 5.668, 1.49], [7.26, 5.436, 9.116], [2.101, 0.689, 9.965], [3.583, 3.026, 0.677], [6.14, 8.745, 2.17], [2.292, 10.023, 6.546], [4.708, 7.916, 0.17], [6.322, 3.26, 2.059], [8.465, 4.404, 2.213], [9.293, 8.659, 2.46], [9.038, 7.871, 8.647], [4.401, 5.849, 9.037], [3.432, 9.11, 8.941], [1.074, 3.082, 10.096], [8.428, 1.436, 8.667], [10.033, 5.476, 9.209], [0.834, 4.784, 6.918], [9.201, 6.375, 3.678], [6.413, 9.996, 4.656], [7.146, 7.045, 5.774], [7.181, 1.855, 5.038], [9.616, 10.06, 0.308], [1.143, 2.048, 7.387], [5.934, 2.538, 7.497], [1.073, 7.78, 10.035], [5.164, 6.564, 3.71], [9.487, 1.537, 2.986], [0.557, 6.872, 2.065], [3.348, 3.408, 6.005], [0.961, 8.341, 4.624], [0.241, 4.537, 1.279], [9.589, 1.144, 5.987], [1.267, 0.492, 4.55], [2.282, 6.84, 7.809], [6.427, 7.727, 8.157], [9.152, 9.538, 4.786], [4.521, 1.143, 5.523]]}}, "run_times": ["melt and quench on the learned potential PET-MAD-S 1.6 (with VASP's single points, to correct its pressure), 5 runs (99 to 102 atoms): 5,836 to 6,720 s each on 4 vCPUs (AMD EPYC).", "r²SCAN+rVV10 relaxation in VASP, 6 runs (99 to 102 atoms): 244 to 546 s each on 16 vCPUs (AMD EPYC, Intel Xeon).", "r²SCAN response to a field in VASP, 4 runs (99 to 102 atoms): 622 to 1,605 s each on 16 vCPUs (AMD EPYC, Intel Xeon).", "r²SCAN+rVV10 force constants in VASP, 4 runs (99 to 102 atoms): 482 to 753 s each on 16 vCPUs (AMD EPYC).", "r²SCAN+rVV10 elastic constants in VASP, 6 runs (99 to 102 atoms): 681 to 1,346 s each on 16 vCPUs (AMD EPYC, Intel Xeon).", "HSE06 levels in VASP, 4 runs (99 to 102 atoms): 141 to 233 s each on 16 vCPUs (AMD EPYC, Intel Xeon).", "r²SCAN optical spectrum in VASP, 4 runs (99 to 102 atoms): 379 to 750 s each on 16 vCPUs (AMD EPYC, Intel Xeon).", "melt and quench on the learned potential PET-MAD-S 1.6 (102 atoms): 3,575 s on 4 vCPUs (Intel Xeon)."]}